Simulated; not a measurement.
{"formula": "UO2Cl2·H2O", "space_group": "P2_1/m", "property": "refractive index and optical absorption", "method": {"name": "r²SCAN with spin–orbit coupling, by independent particles, with the shift that would give HSE06's gap without the coupling, and without excitons, local fields or phonons", "program": "dft", "known_error": "In our tests it missed 15 measured gaps of compounds of Tl, Pb or Bi by 0.4 eV on average, mostly too low, and eight refractive indices were 4% too high."}, "notes": ["Each transition is smeared by 0.1 eV, which limits how well an onset is placed.", "The onsets share the error of HSE06's gap.", "The remaining notes are on the crystal's structure and ground state.", "Where empty 5f levels set the gap, that in r²SCAN+rVV10 can be far narrower than a hybrid functional's, and we haven't tested it against measurement.", "With spin–orbit coupling a gap in r²SCAN+rVV10 is usually too narrow, so it needn't be nearer the real one than the gap without."], "structure": {"cell": {"a": 5.359, "b": 8.633, "c": 5.882, "beta": 99.22}, "sites": [["U", "2e", 0.0642, 0.25, 0.0969], ["O", "2e", 0.3237, 0.25, 0.9499], ["O", "2e", 0.338, 0.25, 0.4729], ["O", "2e", 0.8043, 0.25, 0.243], ["H", "4f", 0.4259, 0.1609, 0.5469], ["Cl", "4f", 0.1868, 0.5522, 0.2435]], "relaxed_in": "r²SCAN+rVV10", "starting_structure": "a calculated one from the Materials Project"}, "values": {"refractive_index_at_long_wavelengths": 1.76, "electronic_permittivity": 3.1, "refractive_index_at_589_nm": 1.79, "refractive_index_at_589_nm_by_polarisation": {"at 27° from c": 1.75, "at 18° from a": 1.78, "along b": 1.85}, "birefringence_at_long_wavelengths": 0.083, "birefringence_at_589_nm": 0.098, "abbe_number": 28, "onset_of_direct_absorption_at_1_per_μm_eV": 3.9, "onset_above_band_gap_eV": 0.1, "onset_of_direct_absorption_at_10_per_μm_eV": 4.25, "direct_absorption_at_589_nm_per_μm": 0, "efficiency_of_an_ideal_solar_cell_0.5_μm_thick_by_direct_absorption_percent": 0.1}, "measured": ["Measured on UO2Cl2(H2O) (phase not stated): refractive index 1.676 (at 589 nm, middle principal value).", "Measured on UO2Cl2(H2O) (phase not stated): refractive index 1.7 (at 589 nm, greatest principal value)."], "ground_state": {"method": "r²SCAN+rVV10", "program": "dft", "energy_above_hull_meV_per_atom": 6, "magnetic_order": "none"}, "notes_on_the_results": {"notes": ["Every transition is moved up by 1.79 eV, which without the coupling would make the least direct gap 4.27 eV, as in HSE06. The coupling narrows r²SCAN's least direct gap by 0.47 eV, to 2.02 eV, which the shift makes 3.80 eV. It narrows r²SCAN's band gap by 0.44 eV, and the same change turns the 4.23 eV in HSE06 into 3.80 eV.", "Some polarisation reaches 1 per μm at 3.81 eV, and at 4.74 eV all of them do, a spread of 0.93 eV. The first polarisation lies along b and the last at 26° from a, 90° apart.", "Up to 11 eV, the mean ε₂, smoothed by 0.1 eV, has peaks of 1.4 at 4.5 eV, 1.6 at 5.6 eV and 4.4 at 9.9 eV.", "Without the coupling, by the same functional and shift, absorption would reach 1 per μm at 4.43 eV, which is 0.20 eV above its band gap of 4.23 eV; the spread between polarisations would be 0.60 eV; the index at 589 nm would be 1.80; the Abbe number would be 29.6; a film's efficiency would be 0.0%.", "Local fields would lower the index and the absorption most for light polarised perpendicular to its chains. With an empty 5f shell, the real absorption can begin far under HSE06's gap. UO₃'s begins about 1 eV under it (Wei et al., Chem. Sci. 16, 6744, 2025), and uranyl salts absorb from 2.5 eV (Skrodzki et al., Sci. Rep. 8, 11629, 2018), though our HSE06 gives UO₂F₂ a gap of 5.0 eV. r²SCAN misplaces the f levels of uranium, so the transitions from or to them are unreliable.", "A uranyl group also absorbs light from about 2.5 eV (Skrodzki et al., 2018, Sci. Rep. 8, 11629), by an excitation within the group, which a band gap leaves out."]}, "run_times": {"this_property": ["r²SCAN single point (16 atoms, 40 k-points): 8 s on 4 vCPUs (Intel Xeon).", "r²SCAN single point (16 atoms, 150 k-points): 11 s on 16 vCPUs (Intel Xeon).", "r²SCAN single point with band energies (16 atoms, 40 k-points, bands at 101 k-points): 15 s on 16 vCPUs (Intel Xeon).", "r²SCAN single point with band energies (16 atoms, 40 k-points, bands at 37 k-points): 17 s on 4 vCPUs (Intel Xeon).", "HSE06 single point with band energies (16 atoms, 40 k-points, bands at 6 k-points): 1.7 min on 16 vCPUs (Intel Xeon).", "r²SCAN+SOC single point with band energies (16 atoms, 40 k-points, with a search for the band edges over many further k-points): 31 s on 16 vCPUs (Intel Xeon).", "r²SCAN+SOC single point with independent-particle optics (16 atoms, 60 k-points, 1,620-point k-mesh for the optics, 158 empty bands): 32 min on 32 vCPUs (Intel Xeon).", "r²SCAN single point with independent-particle optics (16 atoms, 60 k-points, 1,620-point k-mesh for the optics, 127 bands): 2.4 min on 16 vCPUs (Intel Xeon).", "r²SCAN single point with independent-particle optics (16 atoms, 60 k-points, 30-point k-mesh for the optics, 127 bands, k·p interpolation between the k-points): 80 s on 4 vCPUs (Intel Xeon).", "Together these used 19 vCPU-hours."]}}